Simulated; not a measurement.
{"formula": "Sr4TiOsO8", "space_group": "Cmmm", "property": "magnetic ordering temperature, exchange couplings and magnons", "method": {"name": "r²SCAN linear response, with a classical Monte Carlo", "program": "The DFT code and UppASD 6.0.2"}, "notes": ["These values belong to the calculated collinear order, which may well not be the real one, and another order would have others.", "The spins are turned slightly, with all the electrons free to relax, and the energy is mapped on E = −Σ J e·e over pairs of unit vectors, so a positive J favours parallel spins.", "The Curie–Weiss temperature is much rougher than an ordering temperature, and can have the wrong sign where couplings compete.", "A coupling's neighbours are the number of such pairs that an atom of its first site has, on average.", "An element's sites are numbered as they come in the structure.", "The values leave out spin–orbit coupling.", "The remaining notes are on the crystal's structure and ground state.", "Without a U, r²SCAN can turn an insulating oxide or halide with moments into a metal.", "The magnetic orders were compared without spin–orbit coupling, which is strong on Os, and can change which is lowest.", "r²SCAN can give a metal moments that are too large, or that the real one lacks, and can choose the wrong order."], "caution": "Some of these results are doubtful; see the notes after them.", "structure": {"cell": {"a": 5.542, "b": 12.521, "c": 5.556}, "sites": [["Sr", "4i", 0, 0.3554, 0], ["Sr", "4j", 0, 0.1435, 0.5], ["Ti", "2a", 0, 0, 0], ["Os", "2c", 0.5, 0, 0.5], ["O", "4i", 0, 0.1597, 0], ["O", "4j", 0, 0.3401, 0.5], ["O", "8o", 0.247, 0, 0.247]], "relaxed_in": "r²SCAN", "starting_structure": "a calculated one, made by putting other elements into a structure from the Materials Project or the Crystallography Open Database and relaxing it with the learned potential PET-OMat"}, "values": {"curie_temperature_K": 132, "mean_field_temperature_K": 175, "curie_weiss_temperature_K": 175, "model_keeps_the_order": true, "magnon_bandwidth_meV": 69, "spin_wave_stiffness_meV_Å2": 282, "exchange_stiffness_pJ_per_m": 1.2, "mean_spins_with_what_they_induce_μB": {"Os": 2.0}, "chief_couplings": [{"pair": "Os–Os", "distance_Å": 5.55, "neighbours": 4, "J_meV": 7.25}, {"pair": "Os–Os", "distance_Å": 6.85, "neighbours": 4, "J_meV": 2.48}, {"pair": "Os–Os", "distance_Å": 7.85, "neighbours": 4, "J_meV": 1.33}, {"pair": "Os–Os", "distance_Å": 8.82, "neighbours": 8, "J_meV": 0.1}]}, "ground_state": {"method": "r²SCAN", "program": "dft", "energy_above_hull_meV_per_atom": 18, "magnetic_order": "ferromagnetic"}, "notes_on_the_results": {"notes": ["An oxide or a halide without a gap is often a false metal, whose couplings can be far from the real crystal's.", "In this calculation it is a metal. The moment on O2 (0.14 μB) counts as induced, and not as a spin. Induced moments are by Hirshfeld's partitioning.", "All of one atom's couplings add up to: Os +45.3 meV. The model fades them out between 12 and 24 Å, and each sum is of the faded ones, though the chief couplings are given whole.", "In the model this order is stable against every small turn, so no spiral, canting or other order lies lower.", "The magnons are from linear spin-wave theory without anisotropy. Their stiffness is the geometric mean of three principal values that run from 190 to 360 meV Å². The higher magnons would be broadened by the electrons' spin flips.", "The response is on a k-mesh of 576 points, with a smearing of 0.1 eV.", "A metal's distant couplings converge slowly. In our test on 142 metals of up to 16 atoms, by the force theorem, a k-mesh 1.5 times as fine, with the couplings faded out by 36 Å, changed the mean-field temperature by a median 1%. It changed those stiffnesses and magnon speeds that we would give as values by a median 3%, and one in ten by over 14%, and it reversed the order's stability against small turns in 9 of the metals.", "The remaining notes are on the crystal's structure and ground state.", "The ground state's Fermi level lies about 0.4 eV below a gap of about 0.8 eV, with 2 holes between them for every 14 atoms.", "Spin–orbit coupling takes the ground state's density of states at the Fermi level from 0.23 to 0.14 per eV per atom.", "By the formula's charges, its Os has four 5d electrons, and in an octahedron spin–orbit coupling usually leaves such an ion with no moment (J = 0). So the real crystal may well have no moments on Os, and no order of them. In our tests K₂OsBr₆ and Ba₂YIrO₆ kept their moments even with the coupling, though both are really non-magnetic (Warzanowski et al., doi:10.1103/PhysRevB.108.125120, 2023; and Hammerath et al., arXiv:1707.06027, 2017)."]}, "run_times": {"this_property": ["r²SCAN single point (14 atoms, 96 k-points, spin-polarised, light settings): 7 s on 4 vCPUs (AMD EPYC).", "r²SCAN single point with exchange couplings (14 atoms, 576 k-points, spin-polarised): 6.0 min on 8 vCPUs (Intel Xeon).", "UppASD, classical Heisenberg Monte Carlo temperature scan with the model's ground state and spin waves (1 spin and 157 couplings per cell, supercells of some thousands of spins): 94 s on 2 vCPUs (Intel Xeon).", "Together these used 51 vCPU-minutes."]}}